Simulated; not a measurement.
{"formula": "MgV4O10", "space_group": "Pmm2", "property": "band gap", "method": {"name": "HSE06, without phonons or spin–orbit coupling", "program": "dft", "known_error": "In our tests on seven magnetic oxides of Ti or V, HSE06's gap was 0.9 to 2.2 eV wider than the measured one."}, "notes": ["Whether the gap is direct is judged in the zone of the magnetic cell, which is twice as large as the crystal's primitive cell and folds its bands.", "HSE06 can hold up moments and open a false gap in a compound that is really a metal, as many with one d electron or a mixed valence are.", "The remaining notes are on the crystal's structure and ground state.", "r²SCAN+U can choose the wrong magnetic order, or give one to a crystal that really has none.", "A U can give moments to a compound with one d electron that really has none, as it does the metal SrVO₃, and VO₂, whose ions really pair."], "structure": {"cell": {"a": 3.497, "b": 11.318, "c": 4.671}, "sites": [["Mg", "1a", 0, 0, 0], ["V", "2g", 0, 0.3481, 0.1614], ["V", "2h", 0.5, 0.1529, 0.4155], ["O", "1b", 0, 0.5, 0.2568], ["O", "1c", 0.5, 0, 0.2438], ["O", "2g", 0, 0.1726, 0.2543], ["O", "2g", 0, 0.3461, 0.8241], ["O", "2h", 0.5, 0.1201, 0.7577], ["O", "2h", 0.5, 0.3211, 0.2888]], "relaxed_in": "r²SCAN+U (U = 1 eV on V)", "starting_structure": "a calculated one from the Alexandria database"}, "values": {"band_gap_eV": 1.64, "gap_type": "direct", "least_direct_gap_eV": 1.64, "sizes_of_the_largest_moments_within_atomic_spheres_μB": {"V": 0.71}}, "ground_state": {"method": "r²SCAN+U", "program": "dft", "energy_above_hull_meV_per_atom": 87, "band_gap_eV": 0.32, "magnetic_order": "antiferromagnetic"}, "notes_on_the_results": {"notes": ["The remaining notes are on the crystal's structure and ground state.", "Another structure of this formula, one from the Materials Project in space group P-1, lies 67 meV per atom below the crystal."]}, "run_times": {"this_property": ["HSE06 single point with band energies (30 atoms, 18 k-points, bands at 4 k-points, spin-polarised): 65 s on 16 vCPUs (AMD EPYC)."]}}